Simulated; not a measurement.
{"formula": "K2InPuBr6", "space_group": "P2_1/c", "property": "orbital make-up of the electronic states", "method": {"name": "r²SCAN+U (U = 1 eV on Pu), with Löwdin's projections of the states", "program": "dft", "known_error": "We haven't tested it with a U on an f shell, and without a U another choice of orbitals often changes a share by 10 to 60% of itself, and typically moves a centre by 0.1 eV, or by 0.3 for an early metal's d and 0.7 for a metal's p."}, "notes": ["The DFT code projects the states on free atoms' orbitals, made orthogonal by Löwdin's method, and our own script averages over energy, so counts and shares are approximate.", "A shell's centre is the mean energy of the middle 80% of its filled states, over all its element's atoms, and its marks are the means around their 10% and 90% points. Its count includes its share of the bonds, so a formally empty shell has one too.", "Energies are from the valence-band top, and states are counted down to −12 eV, or −17 for K 3p, In 5s, In 5p, Pu 6d and Br 4p. A shell may have gaps between its marks, so its centre is a mean and needn't be a level. Weight in a distant band can pull a mark far out, and the centre too.", "The U lowers the filled states of the shell that it acts on and raises the empty ones, so these figures depend on its size.", "In reality the 5f states of Pu are much changed by spin–orbit coupling and by correlation, which are left out, so their figures are only a rough guide.", "The shares of the highest filled and the lowest empty state are means over any states that are degenerate with them. Those within 0.3 eV can differ, since a flatter band nearby can outweigh that state.", "The rest of the states lies in shells that aren't named, such as most elements' outer s, or in no orbital, as between the atoms. Most metals' empty p shells aren't projected on, so their neighbours' counts and shares take in part of that weight.", "The d shell of Pu is wide enough to take in part of the neighbours' states, so its weight in the filled states can be too high.", "These states are calculated without spin–orbit coupling, which would split Br 4p and In 5p.", "The remaining notes are on the crystal's structure and ground state.", "r²SCAN+U can choose the wrong magnetic order, or give one to a crystal that really has none."], "caution": "The crystal's structure or ground state is in some doubt; see the notes after the results.", "values": {"filled_shells": {"K 3p": {"electrons_per_atom": 6.0, "centre_eV": -13.34, "lower_mark_eV": -13.4, "upper_mark_eV": -13.3}, "In 5s": {"electrons_per_atom": 1.9, "centre_eV": -2.49, "lower_mark_eV": -4.5, "upper_mark_eV": -0.3}, "In 5p": {"electrons_per_atom": 0.8, "centre_eV": null, "lower_mark_eV": null, "upper_mark_eV": -2.1}, "Pu 6d": {"electrons_per_atom": 1.9, "centre_eV": null, "lower_mark_eV": null, "upper_mark_eV": -2.3}, "Pu 5f": {"electrons_per_atom": 5.3, "centre_eV": -1.0, "lower_mark_eV": -2.4, "upper_mark_eV": -0.4}, "Br 4p": {"electrons_per_atom": 5.5, "centre_eV": -2.43, "lower_mark_eV": -3.4, "upper_mark_eV": -1.6}}, "shares_within_0.3_eV_of_the_valence_band_top_percent": {"Br 4p": 43, "In 5s": 30, "Pu 5f": 23, "Pu 6d": 1, "the rest": 3}, "shares_within_0.3_eV_of_the_conduction_band_bottom_percent": {"Pu 5f": 92, "Br 4p": 6, "In 5p": 1, "the rest": 1}, "shares_of_the_highest_filled_state_percent": {"Br 4p": 47, "In 5s": 32, "Pu 5f": 19, "the rest": 2}, "shares_of_the_lowest_empty_state_percent": {"Pu 5f": 92, "Br 4p": 4, "In 5p": 2, "the rest": 2}, "other_spins_edge_below_the_valence_band_top_eV": 0.32, "other_spins_edge_above_the_conduction_band_bottom_eV": 1.66, "top_and_bottom_have_opposite_spins": false}, "structure": {"cell": {"a": 7.76, "b": 8.506, "c": 13.262, "beta": 122.26}, "sites": [["K", "4e", 0.2024, 0.09, 0.7408], ["In", "2a", 0, 0, 0], ["Pu", "2d", 0.5, 0, 0.5], ["Br", "4e", 0.1366, 0.1733, 0.4411], ["Br", "4e", 0.2613, 0.7143, 0.4211], ["Br", "4e", 0.4088, 0.0617, 0.263]], "relaxed_in": "r²SCAN+U (U = 1 eV on Pu)", "starting_structure": "a calculated one from the Alexandria database"}, "ground_state": {"method": "r²SCAN+U", "program": "dft", "energy_above_hull_meV_per_atom": 32, "magnetic_order": "ferromagnetic", "kind_of_order_is_decided_in_this_method": false}, "notes_on_the_results": {"notes": ["Part of In 5p lies far down, among the s bands, which pull its lower mark down to −14.6 eV, and can pull its centre too, which comes out at −4.52 eV, so neither is given as a value.", "Part of Pu 6d lies far down, among the s bands, which pull its lower mark down to −14.7 eV, and can pull its centre too, which comes out at −4.99 eV, so neither is given as a value.", "The highest energy at which K 3p holds most of the states is −13.22 eV, and the next band begins 8.60 eV above that.", "The remaining notes are on the crystal's structure and ground state.", "The ground state's moments on plutonium are the spins alone, without the orbital moments that spin–orbit coupling brings. The real moments on plutonium, and their order, may be quite different, or they may vanish.", "The magnetic order is undecided, since the lowest states are too close to rank with confidence. The spins lie 7.8 Å or more apart and hardly couple, so they would be paramagnetic at all but the lowest temperatures.", "The gap depends on the order: in r²SCAN+U and on the same k-points, another state, with opposed spins and no net moment, has a gap that is 0.16 eV wider.", "The electrons with a U may settle in several states, and this is the lowest that a search found in this cell."]}, "run_times": {"this_property": ["r²SCAN+U single point with density of states (20 atoms, 36 k-points, 245-point k-mesh for the density of states, spin-polarised): 1.8 min on 16 vCPUs (AMD EPYC)."]}}